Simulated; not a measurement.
{"material": "amorphous Si₃N₄", "defect": "Hf in place of Si", "method": "These results are calculated by density functional theory, in the hybrid HSE06 unless a key names another functional. The film is modelled by 6 periodic cells, with no surface, which were chosen from 32 for a low energy, a wide gap and few dangling bonds. First learned NEP potentials quenched them from the melt at about 20 K/ps and a chosen density, with springs against gas molecules, and the learned PET-MAD-S 1.6 annealed those. r²SCAN then aged each by keeping whichever of over 100 local disturbances lowered it, and r²SCAN+rVV10 relaxed it to zero stress. Plain r²SCAN then relaxed its atoms once more. Each site is a random Si atom of a cell. The film only relaxes about the defect, and isn't melted or annealed with it, so an impurity that was there during growth may be bonded otherwise. Our plane-wave PAW DFT code relaxed each charge at fixed volume and spin, first in r²SCAN (500 eV) from distorted starts and from the neighbouring charges' structures, and then in HSE06 (450 eV) from the best of those, at Γ. Spin–orbit coupling and zero-point motion are left out. Charged cells have Kumagai and Oba's correction, and vertical levels that of Gake et al., both in our own code, with the film's dielectric constants from perturbation theory in r²SCAN, at Γ in one to three of its cells.", "known_error": "In our tests, mostly on vacancies, H and main-group guests in oxides and nitrides, a site's thermodynamic level in HSE06 moved by 0.05 eV in VASP at the same structures (root mean square), by 0.2 in a cell four times as large, and by 0.2 with 60% more starts, which moved a mean of six sites by 0.1. Most hardly moved, and a few by 1 eV or more. Those starts moved HSE06's vertical levels by 0.4 eV, and formation energies in both HSE06 and r²SCAN by 0.2, apart from two sites in Si₃N₄. Where we compared them, HSE06's gaps of such cells lay from about 1.5 eV under measured ones (SiO₂ and AlN) to about 1 over (Nb₂O₅), so whether a level near an edge is in a real film's gap isn't settled.", "check_against_measurements": "We found no measured level of an identified defect in an amorphous nitride. In HSE06, eleven vertical levels in amorphous oxides were 0.9 eV from measured absorption, photoemission and detrapping energies (root mean square), which misses our bar of 0.6, though an absorption also has the attraction that these leave out. The error in a change was 1.2 eV, against 2.1 for predicting none. HSE06's thermodynamic levels in two silicate glasses failed against redox potentials in melts: under 80% of pairs were in order, and changes were worse than predicting none. A melt compensates each charge and these cells don't, and the errors follow the defect's charge, by about 1 eV for each unit.", "definitions": "A level is the Fermi level at which two relaxed charges are equal in energy, whatever barrier lies between them. A vertical level keeps the atoms of its first charge, and has no attraction between electron and hole. Each method's edges are its own highest filled and lowest empty levels of the same cell with nothing added. They can be tail states, and they and the film's own traps can lie on the miscoordinated atoms that a fast quench leaves. U is the level at which a charge gains an electron less that at which it loses one. It is given only at sites where every carrier is on or beside the defect, and the spin on the Hf changes in both steps with no bond between anions made or broken, so its mean needn't be the difference of the mean levels. A carrier counts as spread if under about half of it lies in a sphere of 15 atoms' volume. So small a cell can't hold a shallow, hydrogen-like state. A state with no unpaired electron is spin-restricted. Each method has its own state of each charge, which is the lowest that it found, except that one with a spread carrier has to be 0.7 eV lower to count, and one with a carrier trapped elsewhere 0.5 eV. Charges that weren't tried can be lower, as the film itself can trap further carriers. A bond is any contact within 0.45 Å of the covalent radii's sum that no third atom bridges at over 80°. Formation energies have the Fermi level at the method's own valence edge, and exchange atoms with hcp Hf and Si. They leave out what the glass itself gained, where undoing the defect shows a gain. If the Hf held all the change, its formal valence would be the charge plus 4. An atom's spin or share is that in its Voronoi cell.", "charges_tried": ["+1", "0", "−1"], "site": "1 of 6", "place_angstrom": [4.66, 10.0, 5.84], "bonds_of_the_Si_that_was_there_in_r2scan": "N at 1.64, N at 1.70, N at 1.74, N at 1.75 Å", "the_host_cells_atoms_by_number_of_bonds_in_r2scan": {"N": {"2": 2, "3": 59, "4": 3}, "Si": {"4": 47, "5": 1}}, "structure_before_relaxing_made_from_the_r2scan_host": {"lattice_angstrom": [[10.575, -0.064, 0.261], [-0.064, 10.598, 0.263], [0.263, 0.264, 11.013]], "positions_angstrom": {"N1": [5.86, 10.84, 11.1], "N2": [1.04, 10.21, 10.11], "N3": [1.37, 6.85, 0.72], "N4": [6.43, 2.37, 1.78], "N5": [6.8, 9.66, 8.43], "N6": [8.39, 6.2, 10.45], "N7": [9.11, 1.7, 3.11], "N8": [3.41, 5.21, 10.64], "N9": [2.42, 2.71, 6.55], "N10": [6.67, 8.37, 11.04], "N11": [2.14, 8.82, 8.37], "N12": [4.31, 4.57, 7.54], "N13": [10.57, 7.93, 3.21], "N14": [2.46, 6.14, 8.75], "N15": [5.8, 4.85, 0.33], "N16": [7.61, 4.13, 3.67], "N17": [10.26, 10.36, 1.89], "N18": [6.0, 1.8, 7.98], "N19": [4.03, 0.7, 6.29], "N20": [7.78, 2.88, 6.27], "N21": [1.61, 2.52, 3.01], "N22": [7.38, 2.46, 10.07], "N23": [0.66, 5.0, 5.82], "N24": [8.38, 9.47, 3.97], "N25": [6.26, 0.21, 5.34], "N26": [8.85, 6.24, 7.53], "N27": [10.48, 2.3, 5.57], "N28": [8.78, 1.52, 8.12], "N29": [8.35, 6.68, 4.36], "N30": [3.2, 0.76, 8.81], "N31": [2.04, 1.33, 0.42], "N32": [7.31, 10.53, 1.84], "N33": [10.16, 8.44, 5.83], "N34": [1.06, 0.19, 6.83], "N35": [1.49, 5.61, 3.24], "N36": [4.04, 6.52, 1.69], "N37": [0.43, 5.0, 10.42], "N38": [5.37, 7.15, 4.33], "N39": [10.44, 2.09, 10.45], "N40": [3.53, 3.65, 1.97], "N41": [6.86, 6.54, 2.11], "N42": [10.54, 3.8, 8.13], "N43": [7.3, 8.27, 6.18], "N44": [0.49, 6.99, 7.58], "N45": [6.46, 5.39, 5.93], "N46": [9.54, 5.72, 2.01], "N47": [3.12, 4.54, 4.73], "N48": [3.68, 8.89, 10.78], "N49": [2.29, 3.32, 9.22], "N50": [8.63, 10.54, 10.34], "N51": [7.07, 4.43, 8.45], "N52": [9.64, 9.11, 8.41], "N53": [4.94, 8.86, 2.1], "N54": [4.69, 2.59, 10.42], "N55": [8.99, 0.14, 5.95], "N56": [4.15, 0.78, 2.23], "N57": [5.3, 2.98, 5.49], "N58": [2.66, 7.0, 5.89], "N59": [3.76, 9.32, 4.57], "N60": [6.28, 6.78, 8.38], "N61": [2.3, 9.06, 2.24], "N62": [4.75, 8.52, 6.75], "N63": [8.3, 3.71, 0.99], "N64": [0.56, 10.64, 4.13], "Si65": [5.8, 1.62, 9.67], "Si66": [0.72, 9.53, 2.73], "Si67": [7.63, 9.87, 5.49], "Si68": [2.42, 4.09, 3.21], "Si69": [3.72, 9.75, 2.94], "Si70": [4.95, 8.96, 0.35], "Si71": [2.12, 7.3, 7.59], "Si72": [2.7, 9.78, 9.67], "Si73": [0.77, 0.85, 11.01], "Si74": [4.17, 4.9, 0.93], "Si75": [7.39, 2.81, 8.03], "Si76": [10.58, 10.13, 5.98], "Si77": [6.89, 6.89, 5.23], "Si78": [8.92, 1.62, 9.87], "Si79": [9.34, 8.07, 4.35], "Si80": [0.84, 3.38, 6.35], "Si81": [9.26, 5.02, 0.46], "Si82": [5.87, 5.29, 7.54], "Si83": [10.4, 5.42, 7.49], "Si84": [5.35, 7.23, 2.63], "Si85": [7.79, 5.95, 8.82], "Si86": [7.97, 2.89, 2.5], "Si87": [0.63, 3.56, 9.45], "Si88": [6.81, 3.87, 5.22], "Si89": [6.26, 8.34, 7.6], "Si90": [1.91, 5.74, 4.95], "Si91": [9.7, 7.76, 7.34], "Si92": [5.56, 1.5, 6.33], "Si93": [8.32, 10.19, 8.65], "Si94": [6.71, 3.36, 0.37], "Si95": [8.81, 0.06, 2.5], "Si96": [3.34, 4.7, 8.97], "Si97": [7.46, 9.94, 11.36], "Si98": [8.1, 5.7, 3.0], "Si99": [3.16, 2.06, 9.98], "Si100": [0.45, 6.52, 2.19], "Si101": [6.74, 6.39, 0.4], "Si102": [1.89, 6.0, 10.43], "Si103": [9.05, 1.78, 6.37], "Si104": [2.88, 2.01, 1.82], "Si105": [3.81, 3.69, 6.05], "Si106": [0.2, 1.76, 3.68], "Si107": [2.61, 1.06, 7.12], "Si108": [0.65, 9.73, 8.48], "Si109": [2.79, 7.73, 1.17], "Si110": [4.08, 7.78, 5.33], "Si111": [5.81, 0.81, 1.54], "Hf112": [4.66, 10.0, 5.84]}}, "gap_in_hse06_ev": 4.44, "gap_in_r2scan_ev": 3.48, "levels": [{"charges": "+1/0", "above_valence_edge_in_hse06_ev": 0.91, "below_conduction_edge_in_hse06_ev": 3.53, "above_valence_edge_in_r2scan_ev": 0.35, "notes_on_hse06": ["Here a carrier lies mainly on the film's atoms beyond the defect's first neighbours at charge +1, in a trap that the film has anyway or that the defect made."]}, {"charges": "0/−1", "above_valence_edge_in_hse06_ev": 2.92, "below_conduction_edge_in_hse06_ev": 1.52, "above_valence_edge_in_r2scan_ev": 2.69, "notes_on_hse06": ["Here a carrier lies mainly on the film's atoms beyond the defect's first neighbours at charge −1, in a trap that the film has anyway or that the defect made."]}], "states_in_hse06": [{"charge": "+1", "unpaired_electrons": 1, "carriers": "some trapped elsewhere in the film", "lowest_of_the_charges_tried_at_fermi_levels": "below 0.91 eV", "formation_energy_in_r2scan_ev": 0.42, "correction_included_in_hse06_ev": 0.47, "bonds_of_the_added_Hf": "N at 2.08, N at 2.13, N at 2.14, N at 2.18, N at 2.28, N at 2.40 Å", "atoms_with_most_spin": [{"atom": "N59", "spin": 0.63, "from_the_added_atom_angstrom": 3.5, "bonds": "Si at 1.67, Si at 1.71 Å"}, {"atom": "N19", "spin": 0.21, "from_the_added_atom_angstrom": 2.1, "bonds": "Si at 1.70, Si at 1.72, Hf at 2.13 Å"}], "unpaired_electrons_tried_in_either_method": [1], "starts": {"HSE06": 3, "r²SCAN": 17}, "largest_force_ev_per_angstrom": 0.021, "relaxed_positions_of_atoms_that_moved_over_0.15_angstrom": {"N18": [5.97, 1.69, 8.19], "N19": [3.72, 0.62, 5.71], "N20": [7.66, 2.82, 6.17], "N22": [7.41, 2.48, 10.29], "N25": [6.21, 0.24, 5.09], "N30": [3.36, 0.65, 8.55], "N38": [5.32, 7.32, 4.43], "N56": [4.31, 0.86, 2.67], "N57": [5.15, 2.88, 5.09], "N59": [3.4, 9.35, 4.64], "N62": [4.73, 8.56, 7.03], "Si65": [5.9, 1.73, 9.87], "Si75": [7.26, 2.71, 7.86], "Si88": [6.72, 3.79, 5.11], "Si89": [6.29, 8.2, 7.59], "Si92": [4.9, 1.22, 4.62], "Si94": [6.77, 3.4, 0.51], "Si107": [2.49, 1.02, 6.82], "Si110": [4.09, 8.05, 5.53], "Si111": [5.94, 0.79, 1.65], "Hf112": [5.14, 10.67, 7.4]}}, {"charge": "0", "unpaired_electrons": 0, "lowest_of_the_charges_tried_at_fermi_levels": "above 0.91 eV and below 2.92 eV", "formation_energy_in_r2scan_ev": 0.77, "bonds_of_the_added_Hf": "N at 2.06, N at 2.10, N at 2.16, N at 2.16, N at 2.30, N at 2.40 Å", "unpaired_electrons_tried_in_either_method": [0], "starts": {"HSE06": 2, "r²SCAN": 10}, "largest_force_ev_per_angstrom": 0.016, "relaxed_positions_of_atoms_that_moved_over_0.15_angstrom": {"N18": [5.97, 1.68, 8.2], "N19": [3.76, 0.74, 5.84], "N20": [7.66, 2.81, 6.17], "N22": [7.42, 2.48, 10.3], "N25": [6.21, 0.24, 5.13], "N30": [3.35, 0.66, 8.6], "N38": [5.36, 7.29, 4.42], "N56": [4.27, 0.85, 2.63], "N57": [5.15, 2.89, 5.06], "N59": [3.44, 9.26, 4.56], "N61": [2.29, 9.16, 2.1], "N62": [4.73, 8.55, 7.01], "Si65": [5.9, 1.73, 9.87], "Si75": [7.25, 2.7, 7.85], "Si88": [6.71, 3.79, 5.1], "Si89": [6.28, 8.18, 7.59], "Si92": [4.89, 1.19, 4.67], "Si94": [6.76, 3.39, 0.51], "Si107": [2.49, 1.07, 6.87], "Si110": [4.07, 8.07, 5.47], "Hf112": [5.11, 10.64, 7.43]}}, {"charge": "−1", "unpaired_electrons": 1, "carriers": "some trapped elsewhere in the film", "lowest_of_the_charges_tried_at_fermi_levels": "above 2.92 eV", "formation_energy_in_r2scan_ev": 3.45, "correction_included_in_hse06_ev": -0.06, "bonds_of_the_added_Hf": "N at 2.04, N at 2.09, N at 2.15, N at 2.16, N at 2.18, N at 2.42 Å", "atoms_with_most_spin": [{"atom": "Si92", "spin": 0.49, "from_the_added_atom_angstrom": 2.7, "bonds": "N at 1.71, N at 1.71, N at 1.78 Å"}, {"atom": "N56", "spin": 0.13, "from_the_added_atom_angstrom": 5.3, "bonds": "Si at 1.77, Si at 1.78, Si at 1.79 Å"}], "other_minima": [{"uncorrected_energy_over_this_in_hse06_ev": 0.52, "unpaired_electrons": 1, "carriers": "on or beside the defect"}], "unpaired_electrons_tried_in_either_method": [1], "starts": {"HSE06": 2, "r²SCAN": 11}, "largest_force_ev_per_angstrom": 0.029, "relaxed_positions_of_atoms_that_moved_over_0.15_angstrom": {"N18": [5.98, 1.68, 8.21], "N19": [3.86, 0.75, 5.93], "N22": [7.41, 2.48, 10.31], "N25": [6.35, 0.23, 5.47], "N30": [3.33, 0.66, 8.64], "N38": [5.4, 7.31, 4.42], "N57": [5.25, 2.94, 5.23], "N59": [3.54, 9.34, 4.53], "N60": [6.33, 6.64, 8.44], "N62": [4.77, 8.5, 7.02], "Si65": [5.88, 1.73, 9.88], "Si75": [7.27, 2.69, 7.86], "Si85": [7.82, 5.8, 8.85], "Si89": [6.31, 8.15, 7.63], "Si92": [5.1, 1.21, 4.84], "Si94": [6.75, 3.39, 0.52], "Si107": [2.55, 1.06, 6.89], "Si110": [4.11, 8.12, 5.45], "Hf112": [5.14, 10.58, 7.53]}}]}